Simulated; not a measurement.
{"formula": "AcSbS3", "space_group": "P2_1/m", "property": "band gap", "method": {"name": "HSE06, without phonons or spin–orbit coupling, but for the values that name the coupling", "program": "dft", "known_error": "In our tests on 150 semiconductors to which it gave 1 to 4 eV, HSE06 missed the measured gap by 0.3 eV on average, and was up to about 1 eV too narrow in ionic ones."}, "notes": ["HSE06's band edges were sought on its k-mesh, at points where the ground state's bands lie at or near their edges, and where its own levels pointed to a narrower gap. So a place that symmetry doesn't fix is usually taken from those bands, and is only rough.", "The change that spin–orbit coupling makes to the gap is from HSE06 made self-consistent with it.", "Coordinates of k are in the reciprocal axes of the conventional cell."], "values": {"band_gap_eV": 2.54, "gap_type": "indirect", "valence_top_at": "near k = (0.5, 0.17, −0.5)", "conduction_bottom_at": "zone-boundary point k = (0.5, 0, 0)", "least_direct_gap_eV": 2.74, "least_direct_gap_at": "near k = (0.5, 0.23, −0.5)", "band_gap_with_spin_orbit_eV": 2.53, "least_direct_gap_with_spin_orbit_eV": 2.71}, "structure": {"cell": {"a": 5.571, "b": 6.697, "c": 7.191, "beta": 105.68}, "sites": [["Ac", "2e", 0.1799, 0.25, 0.2984], ["Sb", "2e", 0.4239, 0.25, 0.88], ["S", "2e", 0.8562, 0.25, 0.8767], ["S", "4f", 0.2995, 0.5216, 0.6555]], "relaxed_in": "r²SCAN+rVV10", "starting_structure": "a calculated one from the Alexandria database"}, "ground_state": {"method": "r²SCAN+rVV10", "program": "dft", "energy_above_hull_meV_per_atom": 0, "band_gap_eV": 2.12, "band_gap_with_spin_orbit_eV": 2.11, "magnetic_order": "none"}, "run_times": {"this_property": ["HSE06 single point with band energies, 2 runs (10 atoms): 9 s (20 k-points, bands at 3 k-points) and 20 s (36 k-points, bands at 9 k-points) on 16 vCPUs (AMD EPYC).", "HSE06+SOC single point with band energies (10 atoms, 20 k-points, bands at 3 k-points): 4.3 min on 32 vCPUs (AMD EPYC).", "Together these used 2.4 vCPU-hours."]}}